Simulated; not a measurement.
{"formula": "AlTi4N3", "space_group": "P6_3/mmc", "property": "barrier to an atom's migration", "of": {"atom": "N", "mechanism": "vacancy", "path": "the easiest"}, "method": {"name": "r²SCAN in a supercell, on paths from nudged elastic bands in the learned potential PET-MAD", "program": "The DFT code, with UPET 0.3.1 and ASE 3.30 for the paths"}, "notes": ["The barrier is the least energy, above the lowest form of one isolated vacancy, at which the hops that were found join into an endless path. The energy to make the vacancy, its binding to other defects, and zero-point motion are left out.", "The supercell has 112 atoms and repeats every 7.9 Å, with the crystal's lattice held. The vacancy is neutral, since the crystal comes out as a metal. If the real one has a gap, its vacancy may be charged, and have another barrier.", "The potential's own values and the size corrections come from structures that the learned potential PET-MAD relaxed and DFT didn't. The potential was trained on r²SCAN.", "Each energy has its own size correction, for the strain between the defect and its periodic copies, which the potential finds in a cell of 224 atoms. The nearest copies lie hardly farther off in the larger cell, so it shows only part of the strain.", "An element's sites are numbered in the order in which the structure lists them.", "Fixed settings of the search for hops, unless a run says otherwise: BFGS relaxes the defect's forms to 0.015 eV/Å or for 150 steps, whichever comes first. A band starts with 5 to 9 images between its ends, and has springs of 1 eV/Å² and the improved tangent. FIRE moves it to 0.3 eV/Å or for 25 steps, and then, with its top image climbing and looser limits for the others, to 0.04 eV/Å or for 80 steps. A band that passes a resting place is split there. A top image that hasn't settled is then moved on its own, by BFGS. A hop is given up if its ends relax to other places, if over 0.12 eV/Å is left on its top image, or if an atom jumps over 2.2 Å between images. In a larger cell BFGS relaxes each form and saddle to 0.01 eV/Å or for 110 steps, with a saddle kept from moving along its band. Any band still running 120 minutes into the search is stopped, and so is any relaxation at 180 minutes.", "Fixed settings of DFT's correction of a hop: it takes up to 10 quasi-Newton steps, which start from the potential's force constants and move no atom over 0.2 Å. They end once the next is predicted to change the energy by under 0.02 eV, or 0.06 after the last that is allowed, and that change is added. A saddle whose first forces reach 0.15 eV/Å (rms) is also tested by a step off it, if any step is left."], "caution": "Some of these results are doubtful; see the notes after them.", "values": {"barrier_eV": 3.91, "path_crosses_the_crystal": "in the ab plane", "hops_calculated_in_DFT": [{"between": "N1 and N1", "length_Å": 2.98, "direction": "along a", "saddle_above_the_lowest_form_eV": 3.91}], "neighbours_of_the_moving_atom": {"at_the_limiting_saddle": "2 Ti at 1.82 Å, 4 more Ti at 2.40 to 2.49 Å and 4 N at 2.63 to 2.67 Å", "nearest_other_atom_there": "Ti at 3.42 Å", "nearest_Ti_there_had_they_not_moved": "1.53 Å", "nearest_Ti_when_it_is_on_its_lattice_site": "6 at 2.13 Å"}, "size_correction_in_the_barrier_eV": -0.04, "by_the_learned_potential_alone": {"barrier_eV": 3.66, "energies_along_the_limiting_hop_without_size_correction_eV": [0.0, 1.18, 3.2, 3.7, 3.11, 1.07, 0.0], "limiting_hop_bows_by_Å": 0.0}}, "structure": {"cell": {"a": 2.98, "c": 23.405}, "sites": [["Al", "2c", "1/3", "2/3", 0.25], ["Ti", "4e", 0, 0, 0.1544], ["Ti", "4f", "1/3", "2/3", 0.0539], ["N", "2a", 0, 0, 0], ["N", "4f", "1/3", "2/3", 0.6052]], "relaxed_in": "r²SCAN", "starting_structure": "a measured one from the Crystallography Open Database"}, "ground_state": {"method": "r²SCAN", "program": "dft", "energy_above_hull_meV_per_atom": 0, "magnetic_order": "none"}, "notes_on_the_results": {"notes": ["As the potential relaxes it, without DFT, the vacancy is lowest at N1. It is 1.21 eV higher at N2.", "On the potential's vacancy and saddle, r²SCAN found forces of 0.17 eV/Å (rms). Relaxing them in r²SCAN moved atoms by up to 0.05 Å. That took 1 step for the vacancy and 2 steps for the saddle.", "No barrier is given for all three directions, since N's sites don't join up in all three directions by hops of up to 5.4 Å, the longest that the search follows.", "The potential's own barrier is rough, as any over 3 eV is, since a potential learns few cells that are so squeezed.", "In the supercell the potential has 3.70 eV for the saddle that limits its own easiest path, and on the same structures, with no atom moved, a second potential, PET-OMat, has 3.47 eV.", "The search follows a limited number of forms and hops, and can miss a lower path. Of 4 candidate hops, 2 were followed to a saddle.", "The remaining notes are on the crystal's structure and ground state.", "The ground state's bands, in r²SCAN, touch or overlap only slightly, and that functional can close a real gap."]}, "run_times": {"this_property": ["The learned potential PET-MAD, relaxations and nudged elastic bands for a vacancy's hops (111 atoms, at least 2 paths, minima and saddles relaxed again with 223 atoms): 3.2 min on 16 vCPUs (AMD EPYC).", "The learned potential PET-MAD, finite-difference Hessian to precondition DFT's steps, 2 runs (111 atoms): 90 s to 1.8 min each on 4 vCPUs (Intel Xeon).", "r²SCAN single point, 5 runs (111 atoms, 60 k-points): 2.1 to 4.8 min each on 16 vCPUs (AMD EPYC), summing to 18 min.", "Together these used 5.8 vCPU-hours."]}}